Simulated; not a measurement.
{"formula": "PbTiO3", "space_group": "P4mm", "property": "relaxed structure and ground state", "method": {"name": "r²SCAN", "program": "ABINIT 10.8.3", "in_general": "The crystal is relaxed with density functional theory in ABINIT, a plane-wave PAW code, using r²SCAN, a meta-GGA functional, with spin. DFT starts from a learned potential's guess (PET-MAD or PET-OMat) where that lies near the starting structure, and from the starting structure too where the guess goes far. A few collinear magnetic orders are tried wherever a moment survives, and the relaxation keeps the starting symmetry unless such an order lowers it. All this is at 0 K, for perfectly ordered crystals, without zero-point energy, spin–orbit coupling, a Hubbard U or long-range dispersion forces. ABINIT's PAW files are the JTH set, which was made with PBE.", "caveats": ["Spin–orbit coupling, which is left out, may narrow this gap. In our tests on 186 insulators with lead, pooled over methods from PBE and r²SCAN to hybrids and G₀W₀, it took 0.3 eV off the gap in the median, and up to 1.4.", "With this program's PAW files, the formation energies of some oxides, nitrides and fluorides lay 0.04 to 0.07 eV per atom from another program's in tests."]}, "structure": {"cell": {"a": 3.845, "c": 4.534}, "sites": [["Pb", "1a", 0, 0, 0], ["Ti", "1b", 0.5, 0.5, 0.4499], ["O", "1b", 0.5, 0.5, 0.8341], ["O", "2c", 0.5, 0, 0.3456]], "relaxed_in": "r²SCAN", "starting_structure": "a measured one from the Crystallography Open Database", "before_relaxation": {"space_group": "P4mm", "cell": {"a": 3.899, "c": 4.15}, "sites": [["Pb", "1a", 0, 0, 0], ["Ti", "1b", 0.5, 0.5, 0.4618], ["O", "1b", 0.5, 0.5, 0.887], ["O", "2c", 0.5, 0, 0.385]]}}, "values": {"volume_Å3_per_atom": 13.4, "density_g_per_cm3": 7.51, "formation_energy_eV_per_atom": -2.535, "band_gap_eV": 2.18, "least_direct_gap_eV": 3.22, "magnetic_order": "none"}, "measured": ["Measured at 298 K: a = 3.899 Å and c = 4.150 Å (Yoshiasa et al., Acta Crystallographica B, 2016; COD 2107521). The relaxed volume is 6.2% larger. In the measured cell, the relaxed fractional coordinates put every atom within 0.12 Å of its measured place."], "notes_on_the_results": {"notes": ["Relaxed PbTiO₃: space group P4mm, 5 atoms in the primitive cell, 13.40 Å³ per atom, 7.51 g/cm³", "Neighbours: Pb has 8 O (4 at 2.48 and 4 at 2.82 Å). Ti has 5 O (1 at 1.74 and 4 at 1.98 Å) [TiO₅ square pyramid]. O1 has 1 Ti at 1.74 Å and 4 Pb at 2.82 Å. O2 has 2 Ti at 1.98 Å (152° apart) and 2 Pb at 2.48 Å. The shortest Pb–Ti distance is 3.40 Å, Pb–Pb 3.84 Å and Ti–Ti 3.84 Å.", "Formation energy: −2.535 eV per atom, from fcc Pb (space group Fm-3m), ω-Ti (space group P6/mmm, lower in r²SCAN than its usual form) and O₂ molecules.", "Magnetism: no moments survive from a start with parallel spins.", "Band gap (r²SCAN): 2.18 eV, indirect, from X to Z. The least direct gap is 3.22 eV, at a point near k = (0.08, 0, 0.5). Spin–orbit coupling, which is left out, may narrow this gap. In our tests on 186 insulators with lead, pooled over methods from PBE and r²SCAN to hybrids and G₀W₀, it took 0.3 eV off the gap in the median, and up to 1.4. Here k is in the reciprocal axes of the conventional cell."]}, "run_times": {"this_calculation": ["ABINIT, r²SCAN single point (5 atoms, 5×5×5 k-mesh, spin-polarised, light settings): 51 s on 16 vCPUs (AMD EPYC).", "The learned potential PET-OMat, finite-difference Hessian to precondition DFT's relaxation, 3 runs (5 atoms): 8 to 9 s each on 4 vCPUs (AMD EPYC), summing to 25 s.", "ABINIT, r²SCAN relaxation, 3 runs (5 atoms): from 83 s (64 k-points, 3 steps) to 2.8 min (288 k-points, 4 steps) on 16 vCPUs, summing to 5.7 min.", "ABINIT, r²SCAN single point with band energies (5 atoms, 150 k-points, bands at 111 k-points): 56 s on 16 vCPUs (AMD EPYC).", "Together these used 2.0 vCPU-hours."]}}